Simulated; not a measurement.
{"formula": "Pb4V2O4(Se2O5)(SeO3)4", "space_group": "Fdd2", "property": "the gap and the moments in HISS, a hybrid with two range separations", "method": {"name": "a middle-range hybrid, starting from the crystal as relaxed in r²SCAN", "program": "dft", "run_in": "HISS", "in_general": "HISS has exact exchange only at middle range (Lucero et al., 2012). Spin–orbit coupling and zero-point motion are left out. Allowing for those, in our tests it usually beat HSE06 in main-group semiconductors above 1.5 eV (tetrahedral ones mostly within 0.3), copper and silver halides, and wide-gap ionic crystals, though there it stays too narrow. Narrower gaps were too wide, and transition-metal oxides' by up to 3 eV. The DFT code gives the levels and the moments, and our own scripts find the band edges among them.", "caveats": ["Spin–orbit coupling, which is left out, may narrow this gap. In our tests on 186 insulators with lead, pooled over methods from PBE and r²SCAN to hybrids and G₀W₀, it took 0.3 eV off the gap in the median, and up to 1.4.", "The authors of HISS fitted its three parameters partly to the band gaps of a small set of solids, and this crystal may have been among them."]}, "notes": ["The DFT code calculated the crystal as relaxed in r²SCAN, with no atom moved, in HISS, which has exact exchange only at middle range, on PBE: at most 36%, where two electrons are 0.8 Å apart, and none where they meet or are far apart."], "structure": {"cell": {"a": 12.318, "b": 25.007, "c": 13.1}, "sites": [["Pb", "16b", 0.1047, 0.2106, 0], ["Pb", "16b", 0.1172, 0.1306, 0.7175], ["V", "16b", 0.11, 0.1324, 0.2564], ["Se", "16b", 0.0972, 0.0599, 0.9587], ["Se", "16b", 0.1075, 0.4495, 0.7252], ["Se", "16b", 0.1188, 0.0292, 0.5074], ["O", "8a", 0, 0, 0.4443], ["O", "16b", 0.0146, 0.4268, 0.5337], ["O", "16b", 0.0281, 0.404, 0.7908], ["O", "16b", 0.0458, 0.208, 0.5627], ["O", "16b", 0.046, 0.0582, 0.8387], ["O", "16b", 0.0598, 0.0564, 0.6112], ["O", "16b", 0.0636, 0.1671, 0.1602], ["O", "16b", 0.0692, 0.2251, 0.8038], ["O", "16b", 0.0723, 0.1563, 0.3949], ["O", "16b", 0.0737, 0.3296, 0.4644], ["O", "16b", 0.0858, 0.3698, 0.205]], "relaxed_in": "r²SCAN", "starting_structure": "a measured one from the Crystallography Open Database"}, "values": {"band_gap_by_HISS_in_eV": 4.1, "excess_of_the_least_direct_gap_over_the_band_gap_by_HISS_in_eV": 0.02}, "notes_on_the_results": {"notes": ["Band gap (HISS): 4.10 eV, indirect, from Γ to a point near k = (0.6, 0, 0). The least direct gap is 4.12 eV, at Γ. Spin–orbit coupling, which is left out, may narrow this gap. In our tests on 186 insulators with lead, pooled over methods from PBE and r²SCAN to hybrids and G₀W₀, it took 0.3 eV off the gap in the median, and up to 1.4. r²SCAN's own gap is 2.55 eV, and its least direct gap is 2.56 eV. Here k is in the reciprocal axes of the conventional cell."]}, "run_times": {"this_calculation": ["HISS single point with band energies (66 atoms, 9 k-points, bands at 2 k-points): 6.0 min on 32 vCPUs (AMD EPYC)."]}}